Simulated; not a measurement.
{"formula": "Ba2InNbO6", "space_group": "Fm-3m", "property": "point defect", "of": {"defect": "Ba vacancy"}, "method": {"name": "HSE06 supercell at one k-point, with the atoms held where r²SCAN left them after a search in PBEsol, and corrected for its size", "program": "VASP 6.6.1, with our DFT code for the band gap and the permittivities, and pydefect 0.10.1 for the correction", "known_error": "This sort of defect wasn't checked systematically, but donors' levels deeper than 0.1 eV were 0.3 eV from measured ones on average, and anion vacancies' 0.5 eV; it binds localised holes less deeply than our study in r²SCAN, by up to 2 eV in the widest gaps."}, "notes": ["At a charge of 0 or above, the vacancy's holes can bond the anions around it in many ways. So further starting structures brought those anions together, or moved one towards the empty site. The most promising new structures, if any, were also relaxed in r²SCAN, and count where it finds them clearly lower. A still lower one isn't ruled out.", "Only the nearest neighbours are listed, so longer bonds may be left out.", "In such a compound of Nb, HSE06's gap may be too wide as well as too narrow, and the levels' depths err with it.", "The remaining notes are on the crystal's structure and ground state.", "In a wide-gap oxide of Ti, V, Nb, Ta, Mo or W, the gap in r²SCAN is typically 0 to 15% below the measured edge of absorption, by our tests."], "caution": "Some of these results are doubtful; see the notes after them.", "values": {"host_band_gap_eV": 5.12, "stable_charges": null, "transition_levels": [{"charges": "+2/0", "above_valence_band_eV": null, "below_conduction_band_eV": null}, {"charges": "0/-2", "above_valence_band_eV": 0.66, "below_conduction_band_eV": 4.46}]}, "structure": {"cell": {"a": 8.307}, "sites": [["Ba", "8c", 0.25, 0.25, 0.25], ["In", "4a", 0, 0, 0], ["Nb", "4b", 0.5, 0.5, 0.5], ["O", "24e", 0.2603, 0, 0]], "relaxed_in": "r²SCAN", "starting_structure": "a calculated one from the Materials Project"}, "ground_state": {"method": "r²SCAN", "program": "our DFT code", "energy_above_hull_meV_per_atom": 0, "magnetic_order": "none"}, "notes_on_the_results": {"notes": ["Charges from +2 to −2 were calculated, in a supercell of 60 atoms whose images lie 10.2 Å apart. There, at one mean-value k-point, away from Γ, VASP relaxed 22 defect structures with PBEsol, and then, with r²SCAN, the best at each charge that the defect held. A relaxation stops, often at its first step in the second functional, once it is predicted to gain under 4 meV more in the first or 8 meV in the second, and that gain is counted. One that runs out of steps may have up to 50 meV left. The size correction (after Kumagai and Oba) uses a static permittivity of 29.", "VASP then ran HSE06 on four of the defect's structures and on the perfect cell, with the atoms held. Those are the states that were stable in r²SCAN or might become so, and the hybrid hasn't tested any other charge. The valence-band top is the perfect cell's highest level, moved by r²SCAN's step from its k-point to the true top, and the gap of 5.1 eV is HSE06's by our DFT code.", "As the Fermi level rises through the gap, the defect's charge seems to go from +2 to 0, then −2. (+2/0) isn't settled: at a charge of +1, its electron might trap itself in so polar a crystal, and no distortion that would trap it was calculated. Whatever that state's energy, the charges +2 and 0 cross 0.64 eV above the valence-band top and 4.48 eV below the conduction-band bottom. The charge of 0 may not be stable at all, since the state at a charge of +1 may lie lower. (0/−2) lies 0.66 eV above the valence-band top and 4.46 eV below the conduction-band bottom. It takes more than one electron at once (negative U), and there the charge −1 lies 0.12 eV higher.", "Counting from the valence-band top, the study from r²SCAN's energies, in the same gap, has (+2/−1) unsettled at 0.50 eV; (−1/−2) at 0.72 eV. That study's energy at a charge of −1 isn't plain r²SCAN's, whose self-interaction tends to spread a carrier. The trapped hole's energy is taken from its orbital, as calculated in the same structure without that carrier.", "At a charge of −2, its 12 nearest O (at first 2.94 Å away) move about 0.1 Å outwards. At a charge of 0, its 12 nearest O (at first 2.94 Å away) move by up to 0.2 Å outwards and 0.6 Å inwards, and two O have formed a bond of 1.54 Å. At a charge of +2, one O atom nearby moves 1.5 Å, and then has 1 O at 1.51 Å, while one other O atom moves 1.4 Å, and 4 atoms have between them formed 2 O–O bonds of 1.51 Å.", "At a charge of 0, HSE06 leaves a force of 1.0 eV/Å, net of any in the perfect cell, on an atom, so that state might gain up to some tenths of an eV by relaxing. With self-interaction taken out, the study in r²SCAN traps a hole 0.72 eV from the valence-band top, at a charge of −1. Methods can differ by half an eV or more on such a carrier, even on one structure.", "The study in r²SCAN has these doubts, which the hybrid hasn't tested. With the Fermi level at the valence-band top, In on Ba's site and a distant vacancy of In together cost 1.7 eV less, so there this vacancy may turn into such a pair."]}, "run_times": {"this_property": ["Our DFT code, r²SCAN single point (10 atoms, 4×4×4 k-mesh): 7 s on 4 vCPUs (AMD EPYC).", "Our DFT code, HSE06 single point (10 atoms, 4×4×4 k-mesh): 28 s on 16 vCPUs (AMD EPYC).", "Our DFT code, r²SCAN single point with band energies (10 atoms, 5×5×5 k-mesh, bands at 4 k-points): 13 s on 4 vCPUs (AMD EPYC).", "Our DFT code, r²SCAN DFPT Γ-point phonons, permittivity and Born charges with their ground state (10 atoms, 4×4×4 k-mesh, further k-points of its own for the field's response): 39 s on 4 vCPUs (AMD EPYC).", "pydefect, finite-size charge corrections, 26 runs: 2 to 4 s each on 4 vCPUs (AMD EPYC), summing to 63 s.", "Its runs, timed or not, include those on the perfect crystal, and the semilocal search for the defect's structures."]}}